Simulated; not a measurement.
{"fragment": "CC(C)O", "formula": "C3O", "face": "Mo(321)", "about": "Part of a network of reactions for the thermal atomic layer deposition of Mo on itself. The slab was cut from the crystal at rev-vdW-DF2's lattice (a = 3.149 Å), and is 8.2 Å thick, with its lowest 45% of atoms held. It has narrow (110) terraces, between close-packed steps. In rev-vdW-DF2's tests of this slab with Cl, CO and an adatom, a finer k-mesh than the energies' moved an energy of adsorption by up to 0.02 eV (0.9%), a wider cell (where the site was the same) by 0.010 eV (0.5%), and more held layers by 0.007 eV (0.4%), where the percentages are of those energies' mean size.", "method": "Plane-wave PAW DFT. rev-vdW-DF2 made the structures and vibrations, from starts that learned potentials proposed, and r²SCAN+rVV10, optB88-vdW and RPBE are single points on those structures. optB88-vdW is close kin to rev-vdW-DF2, so their agreement shows little, and RPBE has no dispersion, so it binds large fragments too weakly. A star marks what is adsorbed. Each fragment is alone in its cell on a clean face, where a film that grows is crowded and rough. Energies are electronic, with no zero-point energy unless they say so. The slab is Mo66, with its lowest 30 atoms held, in a cell of 1.11 nm² by 22.5 Å, with a dipole correction. Its k-mesh is 2×2 shifted for structures and 3×3 for energies, which are extrapolated from a Gaussian smearing of 0.2 eV. Each energy had a search for lower electronic states. rev-vdW-DF2's also tested for a magnet, and the other methods have spin only where it found one. Free molecules and solids were relaxed in rev-vdW-DF2 too, in cells and meshes of their own, and each method has one cutoff for them and the slab. Atoms count as bonded within 1.22 times the sum of their covalent radii plus 0.1 Å, and hollows of different stacking aren't told apart. Wavenumbers are with the slab held still, so by the reduced mass the stretch of a bond to one of its atoms is too low, by up to about half where that atom is much the lighter.", "search": "The learned potential PET-MAD relaxed 112 starts, which were made by docking it at random sites. It then tried 64 changes to the lowest. Another learned potential relaxed 144 more starts. DFT relaxed 2 of the proposed structures.", "known_errors": ["Against 9 binding energies of H, O and small molecules on Ru, Rh and Ir, derived from measurements, the mean absolute error was 0.33 eV (29% of the mean size) in rev-vdW-DF2, 0.49 (43%) in r²SCAN+rVV10, 0.33 (29%) in optB88-vdW and 0.29 (25%) in RPBE. In rev-vdW-DF2, all of them were too strong. RPBE's error is mostly that of NH₃ and two alkanes, which it binds too weakly or not at all. In rev-vdW-DF2, 7 differences between them of over 0.2 eV (0.61 on average) were 25% off, and 100% had the right sign. So rev-vdW-DF2 missed our pass mark (0.2 eV and 25%, with differences under 50% off and 85% right in sign). Trends between faces are barely tested. No measured case had a halogen, a precursor or a large ligand, or was on Mo or a compound.", "No measured case had B, Si, P, a bare cluster or a C–C scission, and the error in an energy of formation grows with each atom.", "A random 75 early fragments were searched again, about three times as hard and from another seed. In rev-vdW-DF2 that found a state over 0.1 eV lower (3% of a mean formation energy) in 6 of them, by at most 0.8 eV. The larger ones among them had had about 50 to 65 starts on PET-MAD, where later ones have 112."], "first_starts_that_became_something_else_on_PET-MAD": {"CCC* + O*": 8, "cyclo[C(O)CC]*": 5, "CCCO*": 3, "cyclo[CCC]* + O*": 1}, "formation_energy_eV": {"reaction": "3 CH4(g) + H2O(g) → CC(C)O* + 7 H2(g)", "rev-vdW-DF2": 2.72, "r²SCAN+rVV10": 3.12, "optB88-vdW": 2.85, "RPBE": 4.14, "range": "1.42 eV, 44% of their mean size (0.40 eV without RPBE)", "signs": "agree"}, "in_rev-vdW-DF2": {"bonded": "C to 4 Mo (×2); C to 3 Mo; O to 2 Mo", "bonds_to_the_slab_Å": {"C1–Mo(s)": [2.19, 2.2, 2.25, 2.34], "C2–Mo(s)": [2.33, 2.43, 2.57], "C3–Mo(s)": [2.1, 2.2, 2.21, 2.38], "O4–Mo(s)": [2.13, 2.18]}, "own_bonds_Å": {"C1–C2": 1.45, "C2–C3": 1.45, "C2–O4": 1.4}, "bader_charge_e": -2.41, "bader_charges_e": {"C1": -0.85, "C2": 0.35, "C3": -0.85, "O4": -1.05}, "work_function_eV": {"clean": 4.45, "with_it": 4.66}, "d_band_centre_of_the_bonded_atoms_when_clean_eV": -0.2, "largest_move_of_a_slab_atom_Å": 0.24, "wavenumbers_cm-1": "261 302 324 361 403 442 544 583 627 841 1049 1130", "structure_Å": "C1 0.00 0.00 0.21; C2 0.66 -1.18 0.76; C3 1.89 -1.64 0.14; O4 -0.06 -2.14 1.48; Mo(s) 0.62 -1.10 -1.57; Mo(s) -1.42 0.81 -1.33; Mo(s) 1.43 1.42 -0.68; Mo(s) -1.61 -1.69 0.08; Mo(s) 0.62 -3.64 0.05; Mo(s) 2.62 -3.00 -1.45; Mo(s) 3.46 -0.51 -0.68"}, "run_times": ["a search for a fragment's poses with the learned potential PET-MAD (70 atoms): 272 s on 16 vCPUs (Intel Xeon).", "relaxations with a learned potential, and not DFT (70 atoms): 14 s on one shared H100.", "rev-vdW-DF2 relaxation of a slab, 3 runs (66 to 70 atoms): 29 to 220 s each on 16 vCPUs (AMD EPYC).", "rev-vdW-DF2 single point on a slab, with a search for lower electronic states, 3 runs (66 to 70 atoms): 15 to 341 s each on 16 vCPUs (AMD EPYC).", "r²SCAN+rVV10 single point on a slab, with a search for lower electronic states, 2 runs (66 to 70 atoms): 109 to 167 s each on 16 vCPUs (AMD EPYC).", "optB88-vdW single point on a slab, with a search for lower electronic states, 2 runs (66 to 70 atoms): 31 to 128 s each on 16 vCPUs (AMD EPYC, Intel Xeon).", "RPBE single point on a slab, with a search for lower electronic states, 2 runs (66 to 70 atoms): 29 to 122 s each on 16 vCPUs (AMD EPYC, Intel Xeon).", "rev-vdW-DF2 force constants of an adsorbate by finite differences in the DFT code (70 atoms): 390 s on 16 vCPUs (AMD EPYC)."]}